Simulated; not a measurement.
{"formula": "KSbCl4", "space_group": "C2/c", "property": "relaxed structure and formation energy", "method": {"name": "r²SCAN+rVV10", "program": "dft"}, "notes": ["The values with spin–orbit coupling rest on a further run, with no atom moved. All the others leave it out.", "The hull is built from a list of measured and predicted phases of these elements, in the same method. Most of those were relaxed by a learned potential and then loosely by DFT, which in a few left the potential's cell as it was.", "A label such as Cl1 counts that element's sites, in the structure's order.", "The formation energy is relative to bcc K, rhombohedral Sb and Cl₂ molecules.", "The gap of a halide in r²SCAN+rVV10 is typically 25 to 35% too narrow, by our tests."], "caution": "Some of these results are doubtful; see the notes after them.", "structure": {"cell": {"a": 8.919, "b": 13.855, "c": 6.447, "beta": 117.79}, "sites": [["K", "4e", 0, 0.1193, 0.25], ["Sb", "4e", 0, 0.4387, 0.25], ["Cl", "8f", 0.2794, 0.4292, 0.2103], ["Cl", "8f", 0.1087, 0.3208, 0.5586]], "relaxed_in": "r²SCAN+rVV10", "before_relaxation": {"source": "a calculated one from the Alexandria database", "space_group": "C2/c", "cell": {"a": 9.434, "b": 16.554, "c": 7.521, "beta": 123.51}, "sites": [["K", "4e", 0, 0.1696, 0.25], ["Sb", "4e", 0, 0.439, 0.25], ["Cl", "8f", 0.1888, 0.3331, 0.2501], ["Cl", "8f", 0.1986, 0.4391, 0.676]]}}, "values": {"formation_energy_eV_per_atom": -1.498, "energy_above_hull_meV_per_atom": 25, "cohesive_energy_eV_per_atom": 2.99, "band_gap_eV": 2.97, "gap_is_direct": true, "least_direct_gap_eV": 2.97, "density_g_per_cm3": 2.85, "volume_Å3_per_atom": 29.36, "magnetic_order": "none", "formation_energy_with_spin_orbit_eV_per_atom": -1.493, "band_gap_with_spin_orbit_eV": 2.93, "least_direct_gap_with_spin_orbit_eV": 2.93, "dimensions_of_bonding": 3, "is_polar": false, "nearest_neighbours_Å": {"Sb–Cl": 2.4, "K–Cl": 3.17}, "neighbours": {"K": "8 Cl (2 at 3.17, 4 at 3.22 and 2 at 3.30 Å)", "Sb": "4 Cl (2 at 2.40 and 2 at 2.62 Å) [SbCl₄, with angles of 85, 91, 94 and 174°]", "Cl1": "1 Sb at 2.62 Å and 2 K at 3.17 and 3.22 Å", "Cl2": "1 Sb at 2.40 Å and 2 K at 3.22 and 3.30 Å"}, "shortest_distances_of_other_pairs_Å": {"Sb–Sb": 3.64}, "lowest_mixture_of_other_formulas": [{"formula": "K2SbCl5", "space_group": "P2_1/c", "share_of_atoms": 0.667, "formation_energy_eV_per_atom": -1.736, "structure_is_from": "the Materials Project"}, {"formula": "SbCl3", "space_group": "Pnma", "share_of_atoms": 0.333, "formation_energy_eV_per_atom": -1.099, "structure_is_from": "the Materials Project"}], "energy_above_that_mixture_meV_per_atom": 25}, "notes_on_the_results": {"notes": ["DFT reaches this structure both by itself and after a learned potential has taken the relaxation's first steps. No distortion of lower symmetry was looked for, except any that an order of spins or orbitals brings, so the crystal may be unstable against one.", "The crystal's relaxation moved far from the starting structure.", "No moments survive from a start with parallel spins.", "The band gap is direct, at a point near k = (0.51, 0, 0.1). Here k is in the reciprocal axes of the conventional cell."], "on_the_method": {"known_error": "On compounds with a large volume per atom in our tests, it missed measured formation enthalpies by 0.06 eV per atom and volumes by 1.7% on average. Its competing phases and elements may have used any of our builds. Put on one zero, their energies agreed within 0.13 meV per atom in nine of ten, but about one magnetic run in fifty ended in another state."}}, "run_times": {"relaxation_and_ground_state": ["The learned potential PET-MAD, first guess at the structure, which DFT may not use (12 atoms): 14 s on 4 vCPUs (AMD EPYC).", "r²SCAN+rVV10 single point, 3 runs (12 atoms, 3×3×3 k-mesh): from 7 s to 31 s (spin-polarised) on 4 vCPUs (Intel Xeon), summing to 59 s.", "r²SCAN+rVV10 single point (12 atoms, 105 k-points): 13 s on 16 vCPUs (Intel Xeon).", "r²SCAN+rVV10 relaxation, 4 runs (12 atoms): from 7 s (36 k-points, 2 steps) to 21 s (16 k-points, 13 steps) on 16 vCPUs, summing to 55 s.", "r²SCAN+rVV10 single point with band energies, 3 runs (12 atoms, 36 k-points): from 6 s (bands at 50 k-points) to 10 s (bands at 91 k-points) on 16 vCPUs, summing to 22 s.", "r²SCAN+rVV10+SOC single point with band energies (12 atoms, 3×3×3 k-mesh, bands at 12 k-points): 10 s on 16 vCPUs (AMD EPYC).", "Together these used 32 vCPU-minutes."]}}